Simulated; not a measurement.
{"formula": "ZrSnO4", "space_group": "I-4m2", "property": "electronic permittivity and Born charges", "method": {"name": "HSE06 perturbation theory, with the ions held, on the structure from r²SCAN", "program": "dft", "known_error": "In our tests of HSE06 on 19 crystals without moments, the electronic permittivity was typically 2% from the measured one, and at worst 35% too low."}, "notes": ["The indices and the reflectance, at normal incidence, hold well below the gap and above the vibrations, and the polarisability is by Clausius and Mossotti's relation. A single permittivity is a mean over directions, and the single index and the reflectance follow from the mean electronic permittivity. The principal indices are listed lowest first, and the birefringence is their spread.", "Tensors have x along a and y in the plane of a and b, and a Born tensor is that of the atom at its site's listed position, with a row for each direction of the field. An element's sites are numbered in the structure's order.", "The structure's stability wasn't tested in HSE06.", "The values leave out spin–orbit coupling.", "The remaining notes are on the crystal's structure and ground state.", "The gap in r²SCAN is typically 20 to 30% too narrow, by our tests."], "caution": "The crystal's structure or ground state is in some doubt; see the notes after the results.", "structure": {"cell": {"a": 3.969, "c": 10.718}, "sites": [["Zr", "2a", 0, 0, 0], ["Sn", "2c", 0, 0.5, 0.25], ["O", "4e", 0, 0, 0.2027], ["O", "4f", 0, 0.5, 0.0541]], "relaxed_in": "r²SCAN", "starting_structure": "a calculated one from the Alexandria database"}, "values": {"electronic_permittivity": 3.72, "refractive_index": 1.93, "principal_refractive_indices": [1.926, 1.926, 1.937], "birefringence": 0.011, "reflectance_below_the_gap": 0.101, "electronic_polarisability_Å3_per_formula_unit": 9.59, "electronic_permittivity_tensor": [[3.71, 0, 0], [0, 3.71, 0], [0, 0, 3.75]], "born_charges_e": [{"site": "Zr", "mean": 5.14, "tensor": [[5.21, 0, 0], [0, 5.21, 0], [0, 0, 5.01]]}, {"site": "Sn", "mean": 4.22, "tensor": [[4.18, 0, 0], [0, 4.18, 0], [0, 0, 4.28]]}, {"site": "O1", "mean": -2.21, "tensor": [[-1.22, 0, 0], [0, -2.88, 0], [0, 0, -2.53]]}, {"site": "O2", "mean": -2.47, "tensor": [[-1.07, 0, 0], [0, -4.23, 0], [0, 0, -2.11]]}]}, "ground_state": {"method": "r²SCAN", "program": "dft", "energy_above_hull_meV_per_atom": 86, "magnetic_order": "none"}, "notes_on_the_results": {"notes": ["The remaining notes are on the crystal's structure and ground state.", "Another structure of this formula, one from Alexandria in space group Cmmm, lies 44 meV per atom below the crystal."]}, "run_times": {"this_property": ["HSE06 single point (6 atoms, 32 k-points): 5 s on 16 vCPUs (AMD EPYC).", "HSE06 DFPT permittivity and Born charges with their ground state (6 atoms, 32 k-points, further k-points of its own for the field's response): 15 s on 16 vCPUs (AMD EPYC).", "Together these used 5.3 vCPU-minutes."]}}